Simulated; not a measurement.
{"formula": "Na3HoI6", "space_group": "C2", "property": "relaxed structure and formation energy", "method": {"name": "r²SCAN+rVV10", "program": "our DFT code"}, "notes": ["A learned potential took the relaxation's first steps, and DFT finished it. No distortion of lower symmetry was looked for, except any that an order of spins or orbitals brings, so the crystal may be unstable against one.", "The values with spin–orbit coupling rest on a further run, with no atom moved. All the others leave it out. In our tests on six compounds, our DFT code and VASP differed by 0.01 eV per atom on average in the coupling's effect on the formation energy.", "The hull is built from a list of measured and predicted phases of these elements, in the same method. Most of those were relaxed by a learned potential and then loosely by DFT, which in a few left the potential's cell as it was.", "A label such as Na1 counts that element's sites, in the structure's order.", "Ho is calculated as trivalent, with its 4f electrons held in the core, so their moment and levels are left out. Its PAW file is pslibrary's, regenerated with an added f projector that was set by agreement with VASP.", "Holding 4f in the core leaves false steps in formation energy from one lanthanide to the next. The energy above the hull mostly cancels these steps. A frozen 4f shell overstates the lanthanides' contraction. In our r²SCAN tests against measured cells, insulators' volumes were typically 2% too large with Pr or Nd and 1 to 2% too small with Dy to Tm, against 0.5% too large with Y, La or Lu.", "The gap in r²SCAN+rVV10 is usually too narrow, but the 4f levels that are left out, above all Pr's and Tb's, can really lie inside a wide gap, and make the real one narrower still.", "With spin–orbit coupling a gap in r²SCAN+rVV10 is usually too narrow, so it needn't be nearer the real one than the gap without.", "Its values with spin–orbit coupling are our DFT code's without it, plus the changes that VASP finds in r²SCAN, since our DFT code can't add it with our PAW files that hold 4f electrons in the core."], "caution": "Some of these results are doubtful; see the notes after them.", "values": {"formation_energy_eV_per_atom": -1.518, "energy_above_hull_meV_per_atom": 10, "band_gap_eV": 3.75, "gap_is_direct": false, "least_direct_gap_eV": 3.81, "density_g_per_cm3": 4.44, "volume_Å3_per_atom": 37.2, "magnetic_order_without_4f_moments": "none", "formation_energy_with_spin_orbit_eV_per_atom": -1.498, "band_gap_with_spin_orbit_eV": 3.41, "least_direct_gap_with_spin_orbit_eV": 3.62, "dimensions_of_bonding": 3, "is_polar": true, "nearest_neighbours_Å": {"Ho–I": 3.02, "Na–I": 3.14}, "neighbours": {"Na1, Na2 and Na3": "6 I at 3.14 to 3.20 Å [NaI₆ octahedron, angles 85 to 92°]", "Ho": "6 I at 3.02 Å [HoI₆ octahedron]", "I1, I2 and I3": "1 Ho at 3.02 Å and 3 Na at 3.14 to 3.20 Å"}, "lowest_mixture_of_other_formulas": [{"formula": "NaI", "space_group": "Fm-3m", "share_of_atoms": 0.6, "formation_energy_eV_per_atom": -1.472, "structure_is_from": "the Materials Project"}, {"formula": "HoI3", "space_group": "R-3", "share_of_atoms": 0.4, "formation_energy_eV_per_atom": -1.611, "structure_is_by_analogy": true}], "energy_above_that_mixture_meV_per_atom": 10}, "structure": {"cell": {"a": 7.739, "b": 13.327, "c": 7.681, "beta": 110.08}, "sites": [["Na", "2a", 0, 0, 0], ["Na", "2a", 0, 0.3352, 0], ["Na", "2b", 0, 0.4965, 0.5], ["Ho", "2a", 0, 0.6681, 0], ["I", "4c", 0.2429, 0.5094, 0.2466], ["I", "4c", 0.2359, 0.6678, 0.7584], ["I", "4c", 0.2425, 0.8264, 0.2462]], "relaxed_in": "r²SCAN+rVV10", "before_relaxation": {"source": "a calculated one, made by putting other elements into a structure from the Materials Project or the Crystallography Open Database and relaxing it with the learned potential PET-OMat", "space_group": "C2", "cell": {"a": 7.975, "b": 13.696, "c": 7.952, "beta": 109.86}, "sites": [["Na", "2a", 0, 0, 0], ["Na", "2a", 0, 0.336, 0], ["Na", "2b", 0, 0.4984, 0.5], ["Ho", "2a", 0, 0.6694, 0], ["I", "4c", 0.2321, 0.5123, 0.2396], ["I", "4c", 0.2332, 0.6653, 0.7678], ["I", "4c", 0.2394, 0.8265, 0.2328]]}}, "notes_on_the_results": {"notes": ["Through their 6 I, Na1 and Na2 each share edges with 5 Na and 3 Ho, and corners with 2 Na (Na–I–Na 174 to 175°). Through its 6 I, Na3 shares edges with 4 Na and 2 Ho, and corners with 4 Na (Na–I–Na 174 to 175°) and 2 Ho. Through its 6 I, Ho shares edges with 8 Na, and corners with 2 Na.", "The formation energy is relative to bcc Na, hcp Ho (taken without spin, though weak 5d moments would lower that metal by about 20 meV per atom in r²SCAN with 4f frozen) and solid I₂.", "Learned potentials relaxed some other structures of this formula and put them higher, and DFT didn't calculate them, so one may still be lower.", "No moments survive from a start with parallel spins.", "The band gap is indirect, from Γ to the zone-boundary point k = (0, 1, 0). The least direct gap lies at the zone-boundary point k = (0, 1, 0). Here k is in the reciprocal axes of the conventional cell.", "In VASP's r²SCAN, the gap with spin–orbit coupling is 3.45 eV, against 3.79 eV without it. Its band edges weren't searched for again with spin–orbit coupling, so its gap with that may be too wide."], "on_the_method": {"known_error": "On compounds with a large volume per atom in our tests, it missed measured formation enthalpies by 0.06 eV per atom and volumes by 1.7% on average. Its competing phases and elements may have used any of our builds. Put on one zero, their energies agreed within 0.13 meV per atom in nine of ten, but about one magnetic run in fifty ended in another state."}}, "run_times": {"relaxation_and_ground_state": ["The learned potential PET-OMat, first guess at the structure, which DFT may not use (10 atoms): 8 s on 4 vCPUs (Intel Xeon).", "Our DFT code, r²SCAN+rVV10 single point (10 atoms, 3×3×3 k-mesh, spin-polarised): 14 s on 4 vCPUs (AMD EPYC 9R45).", "Our DFT code, r²SCAN+rVV10 relaxation (10 atoms, 3×3×3 k-mesh, 6 steps): 23 s on 4 vCPUs (Intel Xeon 6975P-C).", "Our DFT code, r²SCAN+rVV10 relaxation (10 atoms, 5×5×5 k-mesh, 2 steps): 3 s on one H100 GPU.", "Our DFT code, r²SCAN+rVV10 single point with band energies, 2 runs (10 atoms, 3×3×3 k-mesh): 14 s (bands at 32 k-points) and 82 s (bands at 73 k-points) on 4 vCPUs."]}}